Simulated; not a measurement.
{"formula": "FePdTeO6", "space_group": "P4_2nm", "property": "effective masses", "method": {"name": "r²SCAN+U without spin–orbit coupling or phonons, as the bare bands' conductivity masses, averaged over each edge's carriers at 300 K", "program": "The DFT code and BoltzTraP2 26.3.1", "known_error": "We have no test on magnets, whose masses depend strongly on the functional and the U."}, "notes": ["A carrier's mass is the harmonic mean over directions.", "The distance to the next band is the least at one k-point, among the states within 0.1 eV of the edge.", "The masses are averaged over magnetic domains.", "A density-of-states mass is that of one band with both spins which would hold as many carriers.", "Spin–orbit coupling on its heavy atoms can change the masses markedly.", "The moments are held in their order, which a real crystal may have lost at 300 K. Another order, even of nearly the same energy, can halve or double a heavy mass.", "These masses can depend strongly on the U, and with the same U two codes differed by a quarter in one of our tests. Real carriers in such a crystal may hop as small polarons, which are left out.", "Coordinates of k are in the reciprocal axes of the conventional cell.", "The remaining notes are on the crystal's structure and ground state.", "r²SCAN+U can choose the wrong magnetic order, or give one to a crystal that really has none."], "caution": "Some of these results are doubtful; see the notes after them.", "structure": {"cell": {"a": 4.65, "c": 9.289}, "sites": [["Fe", "2a", 0, 0, 0], ["Pd", "2a", 0, 0, 0.331], ["Te", "2a", 0, 0, 0.6654], ["O", "4c", 0.1872, 0.1872, 0.8271], ["O", "4c", 0.1944, 0.1944, 0.508], ["O", "4c", 0.2044, 0.2044, 0.1592]], "relaxed_in": "r²SCAN+U (U = 2.5 eV on Fe)", "starting_structure": "a calculated one from the Alexandria database"}, "values": {"electron_mass_mₑ": 1.6, "electron_masses_by_direction_mₑ": {"in the ab plane": 1.2, "along c": 6.7}, "electron_density_of_states_mass_mₑ": 3.1, "effective_density_of_conduction_states_at_300_K_per_cm3": 1.4e+20, "conduction_bottom_at": "near k = (0.19, 0.18, 0.33)", "distance_to_the_next_conduction_band_of_its_spin_eV": 0.13, "distance_to_the_conduction_bottom_of_the_other_spin_eV": 0.18, "hole_mass_mₑ": 2.9, "hole_masses_by_direction_mₑ": {"in the ab plane": 2.5, "along c": 4.1}, "hole_density_of_states_mass_mₑ": 5.5, "effective_density_of_valence_states_at_300_K_per_cm3": 3.2e+20, "valence_top_at": "near k = (0.27, 0.27, 0.42)", "distance_to_the_next_valence_band_of_its_spin_eV": 0.05, "distance_to_the_valence_top_of_the_other_spin_eV": 1.02}, "ground_state": {"method": "r²SCAN+U", "program": "dft", "energy_above_hull_meV_per_atom": 25, "magnetic_order": "ferrimagnetic"}, "notes_on_the_results": {"notes": ["HSE06 puts the conduction bottom near k = (0.2, 0.2, 0.2), so the electrons' masses may differ from these.", "HSE06 puts the valence top at X, so the holes' masses may differ from these.", "The gap of these bands, 0.19 eV, is well under HSE06's, 1.32, but HSE06 can overstate the gaps of such compounds, so either may be the nearer.", "The real crystal may be a metal, without these band edges.", "The remaining notes are on the crystal's structure and ground state.", "A distortion to a lower symmetry strains the crystal by up to 1.3% and shifts atoms by up to 0.08 Å, which is averaged out in the structure that is given.", "The crystal has moments on Pd, which has no U, and in our tests on such compounds so narrow a gap in r²SCAN+U was typically a seventh of HSE06's."]}, "run_times": {"this_property": ["r²SCAN+U single point with band energies, 6 runs (18 atoms, 180 k-points, spin-polarised): from 24 s (bands at 2 k-points) to 99 s (bands at 320 k-points) on 16 vCPUs (AMD EPYC), summing to 6.0 min.", "BoltzTraP2, band interpolation and Boltzmann transport (18 atoms, 6 bands, 581 irreducible k-points): 10 s on 4 vCPUs (AMD EPYC).", "Together these used 96 vCPU-minutes."]}}